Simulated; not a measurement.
{"formula": "ScRhSn2", "space_group": "Cmcm", "property": "Mössbauer parameters", "of": {"nucleus": "119Sn"}, "method": {"name": "r²SCAN", "program": "dft", "known_error": "In our tests its isomer shifts missed 27 measured ones by 0.12 mm/s on average, and its splittings were typically a quarter off, and too large for tin(II)."}, "notes": ["The parameters are for atoms at rest. Velocities are for the γ ray of 23.87 keV. The splitting has the sign of eQVzz, for the excited level's tabulated quadrupole moment Q of −132 mb (Stone, IAEA, INDC(NDS)-0833, 2021).", "The isomer shift is against CaSnO₃ or SnO₂, from the density at the nucleus by a straight line that is fitted to the measured shifts of 27 sites. How well it ranks similar crystals hasn't been tested.", "Spin–orbit coupling is left out, which can move the gradients at and beside Sn. In our tests it moved some heavy elements' by next to nothing, and Bi's in Bi₂Se₃ by over half.", "The remaining notes are on the crystal's structure and ground state.", "r²SCAN puts grey tin, the reference for Sn, about 0.1 eV per atom too far below white tin, the metal (against the real difference in Mehl et al., arXiv:2010.07168). So a metal's formation energy can be about 0.1 eV too high for each Sn atom, as our fit to measured intermetallics also finds, with a wide scatter. That changes its energy above the hull only where elemental Sn is a competing phase."], "values": {"sites": {"Sn": {"isomer_shift_mm_per_s": 1.74, "quadrupole_splitting_mm_per_s": -1.18, "Vzz_1e21_V_per_m2": 13.5, "asymmetry": 0.58, "Vzz_axis": "along b (towards a neighbouring Sn)"}}}, "structure": {"cell": {"a": 4.311, "b": 10.609, "c": 7.114}, "sites": [["Sc", "4c", 0, 0.0701, 0.25], ["Rh", "4c", 0, 0.8056, 0.25], ["Sn", "8f", 0, 0.3623, 0.0363]], "relaxed_in": "r²SCAN", "starting_structure": "a calculated one from the Alexandria database"}, "ground_state": {"method": "r²SCAN", "program": "dft", "energy_above_hull_meV_per_atom": 45, "magnetic_order": "none"}, "notes_on_the_results": {"notes": ["By Löwdin's projections, Sn's valence shell holds 1.37 s and 2.88 p electrons, of which the p orbital along the axis of Vzz holds 0.85 electrons, and the two across it 1.02 each on average. These counts move charge from anions to cations, so they compare only between sites with like neighbours, and to about 0.03 electron. In our tests an imbalance of under 0.2 electron followed the gradient poorly. In a few test crystals an s electron was worth about +3.6 mm/s of shift, and a p electron −0.4."]}, "run_times": {"this_property": ["r²SCAN single point with electric field gradients, 2 runs (8 atoms): 13 s (1,344 k-points) and 19 s (2,520 k-points) on 16 vCPUs (AMD EPYC).", "r²SCAN single point (8 atoms, 576 k-points): 31 s on 4 vCPUs (AMD EPYC).", "Together these used 11 vCPU-minutes."]}}